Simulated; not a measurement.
{"formula": "CaRuAl4Si2", "space_group": "P4/mmm", "property": "Bader charges", "method": {"name": "r²SCAN, with Bader's analysis of the density", "program": "our DFT code", "known_error": "In our tests on over 100 crystals, our DFT code's and VASP's mean charges of an element differed by 0.01 e in the median, and by about 0.3 e at most, in perchlorates, where our DFT code's match a calculation with all the electrons."}, "notes": ["A Bader charge is not an oxidation state: in a salt it's usually smaller, and in an alloy it also counts how the atoms share the space.", "Our own script averages the atoms' charges, and gives any maximum of the density on a bond between two like atoms of a non-metal or metalloid to those atoms.", "Electrons between the atoms, as in an electride, count as an atom's unless the density has a maximum there."], "structure": {"cell": {"a": 4.101, "c": 8.465}, "sites": [["Ca", "1a", 0, 0, 0], ["Ru", "1b", 0, 0, 0.5], ["Al", "4i", 0, 0.5, 0.3315], ["Si", "2h", 0.5, 0.5, 0.1395]], "relaxed_in": "r²SCAN", "starting_structure": "a calculated one, made by putting other elements into a structure from the Materials Project or the Crystallography Open Database and relaxing it with the learned potential PET-OMat"}, "values": {"mean_charges_e": {"Ca": 1.39, "Ru": -4.34, "Al": 1.74, "Si": -2.0}, "mean_basin_volumes_Å3": {"Ca": 13.7, "Ru": 37.0, "Al": 8.1, "Si": 29.5}}, "ground_state": {"method": "r²SCAN", "program": "our DFT code", "energy_above_hull_meV_per_atom": 59, "magnetic_order": "none"}, "run_times": {"this_property": ["Our DFT code, r²SCAN single point with Bader charges (8 atoms, 576 k-points): 16 s on 4 vCPUs (Intel Xeon)."]}}